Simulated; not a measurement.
{"material": "amorphous Ge₃₄Se₃₀Te₂₆S₁₀", "nominal_atomic_percent": {"Ge": 34.0, "S": 10.0, "Se": 30.0, "Te": 26.0}, "how_its_cells_were_made": "A learned potential (a NEP) cooled 6 melts of about 100 atoms (starting temperature 1200 K) at 0.7 K/ps, under 0.3 GPa, and another, PET-MAD, annealed them. VASP, in r²SCAN+rVV10 without spin, then relaxed each glass's atoms and volume at 0 K. The melts were cooled under a load, which was chosen to bring six trial glasses near their measured densities. So fast a quench leaves more disorder than a real glass has, and the composition may really crystallise or unmix.", "cell": "Number 4 of 6. One cell's values scatter about the glass's.", "atoms_in_the_cell": {"Ge": 34, "S": 10, "Se": 30, "Te": 26}, "structure": {"method": "A learned potential's quench, last relaxed in r²SCAN+rVV10 by our DFT code.", "cubic_cell_side_angstrom": 14.539, "positions_angstrom": {"Ge": [[7.85, 0.57, 4.69], [2.59, 0.58, 2.42], [9.67, 6.3, 0.92], [5.95, 4.37, 12.47], [4.18, 6.57, 10.88], [10.36, 10.23, 13.97], [9.59, 8.12, 6.99], [8.67, 11.0, 10.99], [7.87, 5.57, 7.46], [4.78, 12.64, 1.31], [13.96, 10.85, 3.15], [7.46, 2.83, 9.27], [1.06, 2.92, 5.17], [1.92, 8.85, 10.1], [0.67, 1.94, 13.88], [9.19, 3.89, 4.21], [7.27, 12.48, 12.62], [9.86, 12.87, 6.68], [11.6, 1.79, 13.74], [0.83, 1.15, 8.37], [6.97, 9.66, 0.78], [11.84, 5.34, 8.66], [6.47, 12.66, 6.91], [2.68, 13.67, 13.36], [12.96, 5.46, 12.36], [10.37, 0.67, 2.28], [0.89, 7.0, 4.71], [7.24, 6.23, 0.23], [11.66, 12.96, 14.45], [5.27, 10.67, 9.4], [0.85, 13.57, 6.02], [13.33, 10.36, 6.69], [1.16, 5.48, 13.99], [6.74, 14.06, 9.05]], "S": [[10.23, 9.54, 11.87], [9.49, 12.27, 14.36], [3.99, 4.3, 11.45], [6.78, 10.12, 13.19], [8.78, 13.87, 3.08], [12.1, 13.79, 1.91], [0.45, 4.55, 12.03], [5.66, 1.39, 8.7], [7.53, 7.32, 6.18], [3.81, 9.83, 10.85]], "Se": [[13.24, 2.62, 0.63], [9.47, 1.45, 0.22], [5.78, 14.04, 5.08], [5.82, 7.76, 1.45], [4.61, 11.17, 7.18], [12.65, 10.79, 14.41], [9.35, 3.9, 6.56], [5.41, 12.74, 10.63], [13.81, 13.93, 7.76], [8.23, 11.32, 6.01], [9.39, 8.9, 1.22], [1.06, 14.26, 0.5], [5.94, 4.24, 0.35], [11.73, 12.76, 5.28], [7.34, 2.6, 11.81], [9.05, 6.13, 3.36], [0.06, 3.16, 7.3], [5.99, 4.81, 8.6], [6.48, 11.32, 2.37], [11.56, 3.1, 9.76], [0.81, 10.55, 8.82], [9.52, 6.47, 8.98], [2.25, 6.76, 9.2], [7.23, 2.65, 3.69], [12.3, 14.34, 12.62], [3.78, 11.65, 13.94], [9.15, 0.62, 6.7], [3.11, 6.87, 5.56], [12.52, 6.84, 10.54], [3.18, 12.78, 3.04]], "Te": [[11.56, 10.1, 4.58], [11.52, 6.98, 5.13], [11.46, 9.65, 8.7], [1.4, 13.31, 11.16], [0.89, 1.51, 11.01], [4.03, 5.28, 3.83], [1.22, 11.11, 5.2], [14.5, 4.77, 3.71], [3.67, 2.89, 5.21], [2.92, 0.15, 7.11], [2.85, 7.41, 13.44], [7.46, 9.32, 9.41], [5.68, 0.51, 0.77], [13.41, 10.72, 10.49], [10.85, 3.78, 12.07], [13.34, 6.52, 0.18], [4.48, 0.93, 12.87], [0.7, 8.94, 12.4], [0.18, 0.63, 3.99], [2.24, 3.54, 0.78], [7.1, 6.69, 12.2], [0.58, 8.48, 2.57], [8.9, 0.12, 10.39], [13.86, 7.6, 6.75], [10.4, 12.46, 9.34], [11.38, 2.57, 3.72]]}}, "density": {"method": "The volume that VASP's r²SCAN+rVV10 gave after the learned potential's quench.", "known_error": "It was about 4% under the measured density in 32 chalcogenide glasses and films.", "g_per_cm3": 4.58}, "thermal_conductivity": {"method": "Calculated by the harmonic theory of Allen and Feldman, in r²SCAN+rVV10 without spin, by our plane-wave PAW DFT code. That relaxed the cell's atoms again at its volume, to 0.003 eV/Å, and found its force constants by perturbation theory, at 300 eV and Γ. They were interpolated to 4×4×4 wavevectors, with the long-ranged forces of the Born charges. A mode's diffusivity sums its couplings to the others by the heat flux, and we gave that sum's delta function a Gaussian's standard deviation of 0.39 meV, which is four spacings of the lower half of the modes. The modes have Bose–Einstein statistics, and the structure is frozen at every temperature. Anharmonicity, the long free paths of sound waves, any electrons' heat and a film's interfaces are left out.", "known_error": "It usually reads low, and it failed its check on changes. For about 35 chalcogenide glasses and films at room temperature, it gave a median of about 0.75 of the measured value, and 0.6 to 1.15 for eight in ten. Most bulk selenides read about 0.7, as did Ge₂Sb₂Te₅, the best-measured film, while one laboratory's films and two Te-rich glasses mostly read high. It followed the changes among bulk Ge–Ga–Se glasses, but among like tellurides it did worse than assuming none. Other temperatures are unchecked, and many such glasses soften or crystallise below 600 K.", "at_300_k_w_per_m_k": 0.139, "along_x_y_and_z_at_300_k_w_per_m_k": [0.118, 0.16, 0.141], "by_temperature_w_per_m_k": {"100 K": 0.126, "150 K": 0.134, "200 K": 0.137, "250 K": 0.139, "300 K": 0.139, "400 K": 0.14, "500 K": 0.141, "600 K": 0.141}}, "dielectric_response": {"method": "Perturbation theory in r²SCAN+rVV10 by our DFT code, on one shifted k-point, with the ions' part from the harmonic modes at Γ. One soft mode can dominate that part in a cell.", "known_error": "These weren't checked against measurements, and defect levels in a quenched cell's gap can inflate them. In 99 chalcogenide cells the electronic constant was a median 6% above that of a method in VASP, and the static one 9%.", "electronic_dielectric_constant": 9.48, "static_dielectric_constant": 14.7, "mean_born_charges_e": {"Ge": 2.27, "S": -1.85, "Se": -1.53, "Te": -0.49}}, "run_times": ["r²SCAN+rVV10 relaxation, perturbation theory with a field and Allen–Feldman sums in our DFT code (100 atoms): 946 s on 16 vCPUs (AMD EPYC)."]}